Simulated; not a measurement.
{"formula": "NaAg2AsS4", "space_group": "I-42m", "property": "band gap", "method": {"name": "HSE06, without phonons or spin–orbit coupling, but for the values that name the coupling", "program": "dft", "known_error": "In our tests on 80 compounds of Cu or Ag, HSE06 missed the measured gap by 0.35 eV on average, and was usually too narrow."}, "notes": ["Coordinates of k are in the reciprocal axes of the conventional cell."], "values": {"band_gap_eV": 2.09, "gap_type": "indirect", "valence_top_at": "zone-boundary point k = (0.5, 0.5, 0)", "conduction_bottom_at": "Γ", "least_direct_gap_eV": 2.25, "least_direct_gap_at": "Γ", "band_gap_with_spin_orbit_eV": 2.08}, "structure": {"cell": {"a": 6.193, "c": 9.845}, "sites": [["Na", "2a", 0, 0, 0], ["Ag", "4d", 0, 0.5, 0.25], ["As", "2b", 0, 0, 0.5], ["S", "8i", 0.2064, 0.2064, 0.375]], "relaxed_in": "r²SCAN", "starting_structure": "a calculated one from the Alexandria database"}, "ground_state": {"method": "r²SCAN", "program": "dft", "energy_above_hull_meV_per_atom": 6, "band_gap_eV": 1.33, "magnetic_order": "none"}, "notes_on_the_results": {"notes": ["The gap with spin–orbit coupling is HSE06's, less the 0.01 eV that the coupling takes from the gap in r²SCAN on this structure."]}, "run_times": {"this_property": ["HSE06 single point with band energies (8 atoms, 75 k-points, bands at 5 k-points): 11 s on 16 vCPUs (AMD EPYC).", "r²SCAN+SOC single point with band energies (8 atoms, 75 k-points, with a search for the band edges over many further k-points): 13 s on 16 vCPUs (AMD EPYC).", "Together these used 6.4 vCPU-minutes.", "Of these, the runs added for a study of the band edges with spin–orbit coupling (methods run: r²SCAN+SOC) used 3.5 vCPU-minutes.", "A calculation may also rest on runs that weren't added for it."]}}